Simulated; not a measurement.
{"formula": "Cu2Al2TeSe3", "space_group": "C2", "property": "electronic permittivity and Born charges", "method": {"name": "HSE06 perturbation theory, with the ions held, on the structure from r²SCAN", "program": "dft", "known_error": "In our tests of HSE06 on 19 crystals without moments, the electronic permittivity was typically 2% from the measured one, and at worst 35% too low."}, "notes": ["Those differ slightly, which adds to the error of any difference between the runs, and can by itself fail a check.", "The indices and the reflectance, at normal incidence, hold well below the gap and above the vibrations, and the polarisability is by Clausius and Mossotti's relation. A single permittivity is a mean over directions, and the single index and the reflectance follow from the mean electronic permittivity. The principal indices are listed lowest first, and the birefringence is their spread.", "Tensors have x along a and y in the plane of a and b, and a Born tensor is that of the atom at its site's listed position, with a row for each direction of the field. An element's sites are numbered in the structure's order.", "The structure's stability wasn't tested in HSE06.", "The values leave out spin–orbit coupling.", "The remaining notes are on the crystal's structure and ground state.", "r²SCAN puts Cu's and Ag's filled d levels too high, so such a compound's gap is typically 0.6 to 1.1 eV too narrow, and can close."], "caution": "Some of these results are doubtful; see the notes after them.", "values": {"electronic_permittivity": 6.73, "refractive_index": 2.59, "principal_refractive_indices": [2.591, 2.596, 2.597], "birefringence": 0.006, "reflectance_below_the_gap": 0.197, "electronic_polarisability_Å3_per_formula_unit": 28.8, "electronic_permittivity_tensor": [[6.72, 0, 0.01], [0, 6.74, 0], [0.01, 0, 6.74]], "born_charges_e": [{"site": "Cu", "mean": 0.85, "tensor": [[0.78, 0.03, -0.02], [0.09, 0.88, -0.07], [0.01, -0.02, 0.9]]}, {"site": "Al", "mean": 2.53, "tensor": [[2.61, -0.05, 0.09], [0.08, 2.49, -0.13], [0.07, 0.14, 2.49]]}, {"site": "Te", "mean": -1.35, "tensor": [[-1.03, 0, -0.25], [0, -1.21, 0], [-0.31, 0, -1.82]]}, {"site": "Se1", "mean": -1.82, "tensor": [[-2.38, 0, 0.27], [0, -1.64, 0], [0.33, 0, -1.43]]}, {"site": "Se2", "mean": -1.8, "tensor": [[-1.69, 0.45, -0.08], [0.51, -1.94, 0.21], [-0.09, 0.26, -1.77]]}]}, "structure": {"cell": {"a": 12.59, "b": 5.707, "c": 5.71, "beta": 116.33}, "sites": [["Cu", "4c", 0.1308, 0, 0.8678], ["Al", "4c", 0.1294, 0.5241, 0.3908], ["Te", "2a", 0, 0.2559, 0], ["Se", "2b", 0, 0.7636, 0.5], ["Se", "4c", 0.25, 0.2647, 0.746]], "relaxed_in": "r²SCAN", "starting_structure": "a calculated one from the Open Quantum Materials Database"}, "ground_state": {"method": "r²SCAN", "program": "dft", "energy_above_hull_meV_per_atom": 16, "magnetic_order": "none"}, "notes_on_the_results": {"notes": ["Where the gap without exact exchange is narrow or closed, as it is here, HSE06's electronic permittivity can be far off."]}, "run_times": {"this_property": ["HSE06 single point (8 atoms, 48 k-points): 26 s on 16 vCPUs (AMD EPYC).", "HSE06 DFPT permittivity and Born charges with their ground state (8 atoms, 48 k-points): 14 min on 16 vCPUs (AMD EPYC).", "HSE06 DFPT permittivity and Born charges with their ground state (8 atoms, 6×6×6 k-mesh, 6×6×6 k-mesh for the field's response in a reduced basis, 10×10×10 k-mesh for the sum of the electric susceptibility, 3×3×3 k-mesh for the exact exchange in that response): 35 min on 32 vCPUs (AMD EPYC).", "r²SCAN DFPT permittivity and Born charges with their ground state (8 atoms, 48 k-points): 65 s on 16 vCPUs (AMD EPYC).", "r²SCAN DFPT permittivity and Born charges with their ground state (8 atoms, 128 k-points, further k-points of its own for the field's response): 5.9 min on 4 vCPUs (Intel Xeon Platinum 8259CL).", "Together these used 23 vCPU-hours."]}}